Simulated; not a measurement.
{"formula": "Tl2MgNiF6", "space_group": "Fm-3m", "property": "magnetic ground state among collinear orders", "method": {"name": "r²SCAN+U (U = 2.4 eV on Ni)", "program": "dft", "known_error": "On oxides and halides with a U in our tests, it told rightly whether a magnet has a net moment or is an antiferromagnet in 158 of 184, missed measured ordered moments by 0.3 μB on average, and gave an order to 10 of 11 that really have none. Its competing phases and elements may have used any of our builds. Put on one zero, their energies agreed within 0.13 meV per atom in nine of ten, but about one magnetic run in fifty ended in another state."}, "notes": ["The moments are spins alone, and a site's is that within a sphere whose radius is about 0.4 of its atom's shortest bond.", "The values with spin–orbit coupling rest on a further run, with no atom moved and the spins started along c. All the others leave it out.", "In our tests on five chlorides and bromides, the gap in r²SCAN with a U was up to 1.5 eV too narrow. We have tested no fluoride, whose gap may be several eV too narrow."], "caution": "Some of these results are doubtful; see the notes after them.", "structure": {"cell": {"a": 8.17}, "sites": [["Tl", "8c", 0.25, 0.25, 0.25], ["Mg", "4a", 0, 0, 0], ["Ni", "4b", 0.5, 0.5, 0.5], ["F", "24e", 0.2488, 0, 0]], "relaxed_in": "r²SCAN+U (U = 2.4 eV on Ni)", "starting_structure": "a calculated one from the Alexandria database"}, "values": {"magnetic_order": "antiferromagnetic", "kind_of_order_is_decided_in_this_method": true, "net_moment_μB_per_formula_unit": 0.0, "site_moments_μB": {"Ni": [1.77, -1.77]}, "with_spin_orbit": {"sizes_of_spin_moments_μB": {"Ni": 1.77}}, "without_it_on_the_same_k_points": {"sizes_of_spin_moments_μB": {"Ni": 1.77}}, "list_of_orders": [{"order": "the ground state's order (spins opposed in 2/3 of the Ni–Ni pairs at 5.78 Å)", "energy_meV_per_magnetic_atom": -0.7}, {"order": "spins opposed in half of the Ni–Ni pairs at 5.78 Å", "energy_meV_per_magnetic_atom": -0.6}, {"order": "parallel spins", "energy_meV_per_magnetic_atom": 0}, {"order": "no moments", "energy_meV_per_magnetic_atom": 3125}]}, "ground_state": {"method": "r²SCAN+U", "program": "dft", "energy_above_hull_meV_per_atom": 4}, "notes_on_the_results": {"notes": ["By their coarse meshes of k-points, the list's energies can be several meV off.", "The lowest orders that were compared lie within 1 meV per magnetic atom of each other, so in this method the crystal would order only below about 10 K, if at all, unless other pairs of spins couple more strongly.", "Spins are opposed in 2/3 of the Ni–Ni pairs at 5.78 Å and in none at 8.17 Å. The spins form alternating (100) layers, 4.1 Å apart.", "This is the lowest state found from four collinear starts. The list's distances and energies, per Ni, are from rougher runs with fewer k-points, on the structure relaxed from parallel spins. With the full k-points, and relaxed only where that promised a gain, this state lies 0.7 meV per Ni below parallel spins. Relaxing this order promised next to no gain, so its structure is the one to which the parallel start relaxed. In the list, the state at +3125 is a metal."]}}